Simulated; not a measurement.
{"formula": "Sr2AgGe", "space_group": "Fm-3m", "property": "optical response and colour of a metal", "method": {"name": "r²SCAN", "program": "dft", "known_error": "In our tests on 21 metals, its reflectance near 633 nm missed the measured one by 4 percentage points in the median, but by 19 to 28 in copper, TiN and AuAl₂, and in an earlier test by 38 in VN."}, "notes": ["The spectrum is that of independent particles, without local fields or spin–orbit coupling. The free electrons' damping isn't calculated, but taken as 0.1 eV. The transitions between bands are smeared by 0.1 eV, and their lifetimes, which would smooth peaks and dips, are left out.", "A reflectance is a flat surface's at normal incidence, and the colour is that of its mirror reflection in daylight. They and ε are means over polarisations. The film is free-standing and has that mean ε, and the sunlight is AM1.5G. The sphere is far smaller than the wavelength, and a value for a range is a mean over photon energy. The dip is the lowest clear local minimum from 390 to 750 nm, and its place is only rough.", "r²SCAN puts the filled d bands of Ag too high, so any transitions from them begin too low, in a true metal by some tenths of an eV.", "The lowest plasmon is taken as the first energy at which ε₁ rises through zero with an ε₂ under 2, or under 5 if that zero is sharp. The strongest peak of energy loss can lie far higher."], "values": {"unscreened_plasma_energy_of_free_electrons_eV": 3.7, "lowest_plasmon_eV": 7.85, "interband_onset_eV": null, "reflectance_percent": {"450 nm": 56, "550 nm": 49, "633 nm": 50, "650 nm": 51}, "permittivity_at_633_nm": {"ε1": 0.66, "ε2": 16}, "dip_in_reflectance": {"wavelength_nm": 510, "reflectance_percent": 46}, "interband_ε2": {"0.5 eV": 30, "0.75 eV": 15, "1 eV": 7.6, "1.25 eV": 8.6, "1.5 eV": 9.9, "2 eV": 15, "3 eV": 9.5, "5 eV": 3.2}, "colour_CIELAB": {"L*": 75, "a*": 4, "b*": -7, "C*": 8}, "sunlight_absorbed_by_an_opaque_piece_percent": 50, "daylight_through_a_10_nm_film_percent": 29, "absorption_of_a_small_sphere_in_water_um2_per_um3": {"400 to 700 nm": 18, "700 to 1350 nm": 8.3}, "mean_interband_ε2_from_800_to_2500_nm": 14}, "structure": {"cell": {"a": 7.699}, "sites": [["Sr", "8c", 0.25, 0.25, 0.25], ["Ag", "4a", 0, 0, 0], ["Ge", "4b", 0.5, 0.5, 0.5]], "relaxed_in": "r²SCAN", "starting_structure": "a calculated one from the Alexandria database"}, "ground_state": {"method": "r²SCAN", "program": "dft", "energy_above_hull_meV_per_atom": 84, "magnetic_order": "none"}, "notes_on_the_results": {"notes": ["The mean ε₁ first rises through zero at 1.09 eV, but with an ε₂ of 9.2 that is too damped to count as a plasmon. The lowest zero that is sharp, or has little loss, is the plasmon at 7.85 eV.", "Up to 8 eV, the mean ε₂ of the transitions between bands has local peaks of 37 at 0.6 eV, 21 at 1.8 eV and 5.4 at 5.7 eV. It is already over 1 at 0.3 eV, the lowest energy that is looked at, so no onset is given. A clear window, in which it stays under 1 just above the plasmon, is looked for only where the plasmon lies under 5 eV.", "Between 0.5 and 5 eV, a small sphere of it in water absorbs with its most prominent peak at 3.96 eV, where its cross-section for each volume is 110 μm² per μm³ and ε is −2.3 + 3.4i. The sphere's plasmon needs ε₁ near −3.5 and a small ε₂."]}, "run_times": {"this_property": ["r²SCAN single point with independent-particle optics (4 atoms, 8×8×8 k-mesh, 69 bands, k·p interpolation between the k-points): 31 s on 4 vCPUs (Intel Xeon)."]}}